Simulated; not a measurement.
{"formula": "YOF", "space_group": "R-3m", "property": "band gap's change with temperature", "method": {"name": "the non-adiabatic theory of Allen, Heine and Cardona, with r²SCAN's electrons and harmonic phonons from displaced atoms in a supercell, and a learned potential's thermal expansion", "program": "VASP 6.6.1, with our DFT code for the Born charges, the electronic permittivity and the expansion's effect on the gap; UPET 0.3.1 for the learned potentials; phonopy 4.13.0 to test the phonons; and our own scripts for the force constants, the longest polar waves, Fröhlich's estimate and the expansion", "known_error": "In our tests on tetrahedral group IV, III–V and II–VI semiconductors, 12 slopes near 300 K were typically 12% off measurement, mostly too gentle, and 15 zero-point shifts 40% off (most against the values in Miglio et al., arXiv:2011.12765), mostly too large in size, but other crystals may err far more: in LiH the method missed nearly all of the gap's measured fall from 0 to 300 K."}, "notes": ["Each shift, and each change of the cell, is from the static crystal, whose atoms are at rest. A band edge's shift is positive upward in energy. The edges' wave vectors are the ground state's, and a real or warm crystal may order its valleys otherwise. Excitons, spin–orbit coupling and the phonons' anharmonicity are left out.", "The thermal expansion is by the quasi-harmonic approximation to first order, in the learned potential PET-OMAD, on a structure that the potential relaxed and DFT didn't. Its strains are put on the cell that is given, and DFT gives their effect on the gap.", "Such potentials' expansions are typically 10 to 20% off measurement, and sometimes far more, and they often err on which axis expands more.", "The phonons were calculated in one supercell, of 162 atoms and with one wave vector for its electrons, and interpolated to a mesh of 24×24×24, with a correction for longer polar waves.", "A broadening of the levels by 20 meV leaves the polar phonons' part of the slope unsure by about 20%, and usually too steep.", "Fröhlich's binding, αħω, is what the field of the polar phonons alone would give a carrier at its band edge, and is only for comparison. Its mass is the square of the mean of √m over directions and over the edge's bands, a polar phonon's energy from the edge.", "A band edge's k is in the reciprocal vectors of the cell that is given.", "The gap at 300 K is the ground state's gap plus the shift, so it has that gap's error.", "The remaining notes are on the crystal's structure and ground state.", "The gap in r²SCAN is typically 20 to 30% too narrow, by our tests."], "caution": "Some of these results are doubtful; see the notes after them.", "values": {"slope_at_300_K_meV_per_K": -0.9, "zero_point_shift_meV": -734, "shift_at_300_K_meV": -860, "change_from_0_to_300_K_meV": -126, "band_gap_at_300_K_in_r²SCAN_eV": 4.63, "by_vibrations_at_a_fixed_lattice": {"slope_at_300_K_meV_per_K": -0.84, "zero_point_shift_meV": -719, "shift_at_300_K_meV": -836}, "by_thermal_expansion": {"slope_at_300_K_meV_per_K": -0.06, "zero_point_shift_meV": -15, "shift_at_300_K_meV": -24}, "valence_edge_at_a_fixed_lattice": {"at": "a point near k = (0.34, 0.32, 0.42)", "slope_at_300_K_meV_per_K": 0.4, "zero_point_shift_meV": 361, "shift_at_300_K_meV": 421}, "conduction_edge_at_a_fixed_lattice": {"at": "a point near k = (0.34, 0.34, 0)", "slope_at_300_K_meV_per_K": -0.44, "zero_point_shift_meV": -358, "shift_at_300_K_meV": -415}, "frohlich_coupling": {"hole": 6.7, "electron": 4.6}, "frohlich_binding_meV": {"hole": 435, "electron": 299}, "frohlich_mass_m_e": {"hole": 4.0, "electron": 1.9}, "mean_electronic_permittivity": 3.2, "mean_static_permittivity": 12.1, "mean_polar_phonon_meV": 66, "mean_phonon_meV": 37, "rms_displacement_along_one_axis_pm": {"O": {"0 K": 5.3, "300 K": 7.4}, "F": {"0 K": 6.0, "300 K": 9.0}, "Y": {"0 K": 3.4, "300 K": 6.3}}, "volume_change_in_a_learned_potential_percent": {"0 K": 0.89, "300 K": 1.64}, "axes_change_at_300_K_in_a_learned_potential_percent": {"a": 0.4, "c": 0.82}}, "measured": ["Measured: band gap 7.2 eV (powder)."], "structure": {"cell": {"a": 3.797, "c": 18.904}, "sites": [["Y", "6c", 0, 0, 0.2415], ["O", "6c", 0, 0, 0.1213], ["F", "6c", 0, 0, 0.3695]], "relaxed_in": "r²SCAN", "starting_structure": "a measured one from the Crystallography Open Database"}, "ground_state": {"method": "r²SCAN", "program": "our DFT code", "energy_above_hull_meV_per_atom": 0, "band_gap_eV": 5.49, "magnetic_order": "none"}, "notes_on_the_results": {"notes": ["A second learned potential, PET-MAD, gives its own expansion, likewise of a structure that it relaxed, which moves the gap by −14 meV at 0 K and −22 meV at 300 K, with a slope of −0.048 meV/K.", "Halving that mesh moves the shifts at 0 and 300 K by 23 and 36 meV, and the slope by 0.10 meV/K.", "A hole couples so strongly that it may well trap itself, which this theory leaves out.", "In VASP's runs for the vibrations, the gap between the wave vectors of the ground state's edges is 5.51 eV before any shift."]}, "run_times": {"this_property": ["Our DFT code, r²SCAN single point, 8 runs (6 atoms): from 1 s (108 k-points) to 3 s (500 k-points) on 4 vCPUs (AMD EPYC), summing to 20 s.", "Our DFT code, r²SCAN DFPT permittivity and Born charges with their ground state (6 atoms, 108 k-points): 23 s on 4 vCPUs (Intel Xeon).", "The learned potential PET-OMAD, relaxation, and quasi-harmonic phonons in supercells (6-atom unit cell): 1.8 min on 4 vCPUs (AMD EPYC).", "Our DFT code, r²SCAN single point with band energies, 12 runs (6 atoms, 108 k-points): from 2 s to 6 s (both of those: bands at 40 k-points) on 4 vCPUs, summing to 28 s.", "The learned potential PET-MAD, relaxation, and quasi-harmonic phonons in supercells (6-atom unit cell): 3.0 min on 4 vCPUs (AMD EPYC)."]}}